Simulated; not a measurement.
{"material": "amorphous SiO₂/largely crystalline HfO₂ with an oxide layer of 75% Ra and 25% Y", "family": "dipole layers between amorphous silica and largely crystalline hafnia", "design": {"dopant": "Ra", "codopant": "Y", "share": 25}, "added_cations_1e14_per_cm2": {"Ra": 5.44, "Y": 1.81}, "method": "Learned potentials made this structure. NEP89 quenched the two films, and PET-MAD relaxed them, and then, with every mass set to 25 u, melted the middle of the stack at 5000 K, held it at 3200 K for 4.5 ps, cooled it to 1400 K in 9 ps and then to 100 K, and relaxed it. r²SCAN at 500 eV (PAW, Γ point, dipole correction) then relaxed it for up to 12 steps, towards 0.12 eV/Å. Atoms tagged 0 stayed where the potentials put them, and those tagged 2 moved as one body. The undoped stacks' and crystalline oxides' values were calculated beforehand in the DFT code, with the same PAW files. A threshold shift is the vacuum step of a blank, which is the same stack with a layer of HfO₂, less this stack's.", "check_against_measurements": "This method missed its check: for six elements, differences between mean shifts were 0.32 V off, where 0.25 was allowed and predicting no change gives 0.44. That supports a large change's direction, and not its size. The other quantities are unchecked. No measured shift was compared for Ra. Measured with Y alone, in other stacks: −0.14 V for 0.1 nm of its oxide, and −0.22 V for 0.7 nm (Zheng et al., IEEE Transactions on Electron Devices, 2022).", "limits": "There is no silicon channel, gate metal or fixed charge, and the layer was put at the interface by hand. The potentials have no explicit long-range electrostatics. PET-MAD's energies favour large dipoles more than r²SCAN's do, so it probably exaggerates differences between layers. The slab's free faces can set its gap. The melt's height is fixed by an assumed volume for each oxide, which the added thickness mostly repeats.", "note": "This is one small glass. Its step scatters from glass to glass by 0.6 to 1.2 V, depending on the layer, so only the mean of many is a prediction. A state's shares are as the DFT code divides it among the atoms, and another division would give other shares.", "zero_of_the_shifts": "The blank only adds HfO₂ to HfO₂, which should shift nothing, yet its vacuum step lies 0.26 ± 0.05 V from that of the stack with no layer, for an unknown cause. So the zero of these shifts is unsure by about that much, and those from the blank were mostly more negative than the measured ones.", "threshold_shift_of_all_cells_V": {"mean": -0.952, "standard_error": 0.089, "cells": 128, "mean_from_the_stack_with_no_layer": -0.687}, "r2SCAN": {"vacuum_step_hafnia_less_silica_eV": -0.212, "slab_gap_eV": 4.068, "highest_filled_state_shares": {"Si": 0.0, "O": 0.95, "Hf": 0.04, "Y": 0.0, "Ra": 0.0}, "lowest_empty_state_shares": {"Si": 0.15, "O": 0.64, "Hf": 0.03, "Y": 0.04, "Ra": 0.14}, "threshold_shift_V": -1.268, "largest_force_left_eV_per_angstrom": 0.501, "dopants": {"Ra": {"effective_coordination_number": 5.97, "oxygen_bond_angstrom": 2.795, "share_of_its_oxygens_on_Si": 0.35, "share_of_its_oxygens_on_Hf": 0.61}, "Y": {"effective_coordination_number": 4.34, "oxygen_bond_angstrom": 2.193, "share_of_its_oxygens_on_Si": 0.22, "share_of_its_oxygens_on_Hf": 0.67}}, "Si_O_Si_bridges": 45, "oxygens_on_one_Si": 6, "O_O_bonds": 0}, "structure_from_the_learned_potentials": {"cell_angstrom": [10.5, 10.5, 30.0], "elements": "Si O Si O O O O O O Si O O Si O O O Si O O O Si O O O Si O O O O O Si O Si Si Si Si Si Si O O O O O Si Si O O O Si O O Si O Si Si O O Si O Si O O O O Si O O O O O Si O O Hf O O O O O O O O Hf Hf O Hf O O Hf O O O O O O O O O Hf Hf Hf Hf Hf Hf Hf O Hf O O O O O Hf Hf Hf Hf O O O Hf O O O Hf O O O Hf O O O O O Hf Hf O O O O Hf O Hf O O Y O O O O Y O O Ra Ra Ra O Ra Ra O Ra O", "tags": "00101001100001000111111100000101000011100011011011010110011001000110111021122122111211212121211222121211122111121121221122221122221212211212122111111111111111111", "positions_angstrom": [[4.132, 8.754, 5.964], [2.688, 8.373, 5.262], [6.206, 7.126, 13.164], [7.721, 10.191, 6.325], [5.329, 7.934, 12.005], [3.812, 10.216, 6.572], [1.936, 1.716, 6.083], [4.204, 2.464, 10.276], [6.023, 7.64, 14.646], [5.612, 3.394, 6.676], [0.353, 2.418, 8.172], [10.269, 0.332, 6.678], [8.254, 7.881, 8.5], [9.555, 3.162, 10.261], [8.756, 3.938, 7.935], [3.432, 5.638, 8.382], [9.342, 2.672, 8.766], [1.461, 1.827, 10.44], [8.874, 8.936, 14.094], [6.895, 2.289, 10.558], [3.841, 7.646, 11.452], [5.489, 4.546, 10.761], [8.276, 3.549, 12.424], [1.135, 6.721, 9.943], [0.407, 1.832, 6.634], [3.043, 1.366, 8.352], [9.001, 9.326, 8.482], [4.945, 4.82, 6.253], [0.233, 7.231, 5.584], [9.32, 1.169, 11.822], [9.237, 6.753, 6.022], [3.569, 7.786, 9.871], [8.638, 3.799, 6.308], [2.546, 6.866, 9.007], [3.883, 5.871, 6.827], [1.753, 7.31, 6.11], [9.14, 7.599, 13.227], [7.757, 2.017, 11.977], [3.291, 0.155, 10.878], [9.83, 2.774, 5.807], [2.514, 5.866, 5.932], [5.71, 3.415, 8.28], [9.963, 5.472, 11.429], [0.43, 1.662, 11.683], [7.04, 8.724, 6.106], [3.951, 3.709, 12.97], [7.721, 7.117, 12.612], [8.46, 1.379, 8.288], [5.627, 3.152, 9.911], [0.393, 3.145, 12.411], [4.424, 7.41, 6.852], [10.161, 6.9, 10.667], [5.634, 8.903, 5.302], [4.627, 4.847, 12.124], [9.65, 3.952, 11.682], [9.16, 6.843, 7.645], [8.917, 5.226, 5.594], [2.99, 1.469, 9.95], [8.721, 7.28, 9.957], [3.354, 1.25, 6.784], [6.888, 8.104, 7.628], [10.203, 7.912, 11.966], [7.098, 3.296, 6.011], [4.581, 2.198, 6.272], [8.854, 0.055, 7.438], [1.211, 0.454, 12.553], [6.883, 1.393, 13.125], [1.863, 7.658, 7.729], [5.678, 5.57, 13.18], [3.527, 6.073, 11.805], [2.763, 10.243, 12.349], [8.114, 7.74, 5.36], [9.242, 1.548, 24.683], [6.961, 1.433, 19.288], [8.187, 4.889, 21.067], [6.434, 1.545, 24.734], [9.243, 5.05, 24.681], [5.753, 10.399, 19.805], [1.504, 3.296, 22.922], [3.999, 8.546, 24.684], [7.778, 6.662, 19.337], [2.791, 5.042, 21.17], [2.86, 10.379, 15.517], [0.038, 10.294, 24.31], [8.378, 3.169, 19.027], [3.946, 3.501, 20.597], [3.994, 1.552, 24.679], [5.063, 7.904, 19.464], [7.871, 1.547, 23.211], [5.716, 2.904, 19.771], [4.035, 6.795, 22.725], [3.189, 1.623, 21.092], [9.249, 8.548, 24.684], [7.086, 1.525, 17.359], [7.074, 8.335, 17.324], [3.991, 5.05, 24.685], [6.432, 5.046, 24.735], [4.028, 3.303, 22.725], [6.871, 4.72, 19.376], [5.288, 6.796, 24.31], [6.919, 8.591, 19.257], [2.622, 5.048, 23.209], [9.604, 3.143, 20.652], [9.514, 6.585, 20.429], [3.808, 6.778, 20.58], [6.754, 3.297, 22.921], [0.04, 6.797, 24.306], [2.912, 3.56, 18.847], [10.456, 8.469, 20.349], [8.444, 10.322, 18.935], [0.025, 1.411, 20.04], [9.28, 3.295, 22.727], [1.348, 5.04, 18.354], [2.24, 1.891, 17.825], [7.87, 5.047, 23.21], [3.868, 10.319, 20.51], [9.282, 10.295, 22.726], [1.184, 5.047, 24.732], [1.434, 9.083, 14.939], [9.5, 10.211, 20.663], [1.183, 1.546, 24.738], [6.44, 8.548, 24.736], [6.757, 10.296, 22.918], [5.283, 3.297, 24.308], [2.829, 0.265, 18.874], [2.67, 6.518, 18.98], [6.758, 6.798, 22.924], [5.29, 10.295, 24.309], [1.507, 10.297, 22.922], [4.033, 10.293, 22.727], [1.863, 5.659, 16.566], [9.283, 6.798, 22.724], [0.177, 4.8, 20.303], [2.626, 8.548, 23.21], [2.62, 1.547, 23.211], [5.19, 5.269, 20.331], [3.995, 9.196, 16.413], [1.51, 6.798, 22.916], [9.781, 6.46, 14.156], [0.034, 3.295, 24.31], [3.484, 1.733, 16.306], [7.875, 8.547, 23.212], [1.19, 8.545, 24.733], [2.914, 8.62, 21.05], [9.418, 1.677, 17.379], [7.98, 8.678, 21.061], [1.065, 0.611, 16.657], [8.108, 1.495, 21.091], [10.307, 6.434, 18.47], [10.314, 10.449, 14.367], [3.577, 0.23, 13.64], [6.517, 4.949, 17.467], [1.315, 8.64, 18.101], [4.627, 6.728, 16.863], [5.537, 2.982, 14.84], [9.026, 1.154, 15.419], [6.696, 10.096, 15.422], [8.571, 6.296, 16.498], [0.584, 3.179, 17.692], [1.774, 6.337, 14.103], [2.776, 8.597, 12.272]]}, "structure_after_r2SCAN": {"cell_angstrom": [10.5, 10.5, 30.0], "elements": "Si O Si O O O O O O Si O O Si O O O Si O O O Si O O O Si O O O O O Si O Si Si Si Si Si Si O O O O O Si Si O O O Si O O Si O Si Si O O Si O Si O O O O Si O O O O O Si O O Hf O O O O O O O O Hf Hf O Hf O O Hf O O O O O O O O O Hf Hf Hf Hf Hf Hf Hf O Hf O O O O O Hf Hf Hf Hf O O O Hf O O O Hf O O O Hf O O O O O Hf Hf O O O O Hf O Hf O O Y O O O O Y O O Ra Ra Ra O Ra Ra O Ra O", "tags": "00101001100001000111111100000101000011100011011011010110011001000110111021122122111211212121211222121211122111121121221122221122221212211212122111111111111111111", "positions_angstrom": [[4.132, 8.754, 5.964], [2.688, 8.373, 5.262], [6.259, 7.034, 13.14], [7.721, 10.191, 6.325], [5.307, 7.831, 12.033], [3.812, 10.216, 6.572], [1.936, 1.716, 6.083], [4.219, 2.429, 10.275], [6.174, 7.585, 14.617], [5.612, 3.394, 6.676], [0.353, 2.418, 8.172], [10.269, 0.332, 6.678], [8.254, 7.881, 8.5], [9.559, 3.11, 10.26], [8.756, 3.938, 7.935], [3.432, 5.638, 8.382], [9.342, 2.672, 8.766], [1.506, 1.939, 10.42], [8.928, 8.524, 14.262], [6.892, 2.28, 10.524], [3.792, 7.56, 11.548], [5.447, 4.521, 10.793], [8.234, 3.512, 12.394], [1.116, 6.726, 9.902], [0.407, 1.832, 6.634], [3.043, 1.366, 8.352], [9.001, 9.326, 8.482], [4.945, 4.82, 6.253], [0.233, 7.231, 5.584], [9.33, 1.139, 11.729], [9.237, 6.753, 6.022], [3.567, 7.699, 9.94], [8.638, 3.799, 6.308], [2.546, 6.866, 9.007], [3.883, 5.871, 6.827], [1.753, 7.31, 6.11], [9.171, 7.287, 13.24], [7.747, 1.974, 11.942], [3.248, 0.104, 10.797], [9.83, 2.774, 5.807], [2.514, 5.866, 5.932], [5.71, 3.415, 8.28], [9.941, 5.411, 11.282], [0.438, 1.67, 11.608], [7.04, 8.724, 6.106], [3.959, 3.655, 13.08], [7.743, 7.01, 12.505], [8.46, 1.379, 8.288], [5.615, 3.152, 9.925], [0.348, 3.127, 12.403], [4.424, 7.41, 6.852], [10.162, 6.888, 10.657], [5.634, 8.903, 5.302], [4.636, 4.777, 12.213], [9.598, 3.939, 11.672], [9.16, 6.843, 7.645], [8.917, 5.226, 5.594], [2.999, 1.458, 9.948], [8.722, 7.303, 9.95], [3.354, 1.25, 6.784], [6.888, 8.104, 7.628], [10.199, 7.813, 12.008], [7.098, 3.296, 6.011], [4.581, 2.198, 6.272], [8.854, 0.055, 7.438], [1.18, 0.41, 12.384], [6.986, 1.261, 13.098], [1.863, 7.658, 7.729], [5.74, 5.478, 13.204], [3.488, 5.993, 11.94], [2.744, 10.22, 12.298], [8.114, 7.74, 5.36], [9.667, 1.657, 24.61], [7.35, 1.592, 19.175], [8.537, 5.013, 20.969], [6.858, 1.654, 24.66], [9.668, 5.159, 24.608], [6.155, 10.603, 19.777], [1.928, 3.406, 22.848], [4.423, 8.655, 24.611], [8.088, 6.83, 19.238], [3.181, 5.131, 21.116], [2.791, 10.664, 15.4], [0.462, 10.404, 24.237], [8.722, 3.277, 18.928], [4.332, 3.595, 20.521], [4.418, 1.662, 24.606], [5.346, 8.208, 19.579], [8.295, 1.656, 23.137], [6.108, 3.064, 19.697], [4.459, 6.905, 22.651], [3.606, 1.71, 21.001], [9.674, 8.657, 24.611], [7.316, 1.67, 17.218], [7.174, 8.612, 17.326], [4.415, 5.159, 24.612], [6.857, 5.155, 24.661], [4.453, 3.412, 22.651], [7.212, 4.867, 19.26], [5.712, 6.906, 24.237], [7.22, 8.786, 19.248], [3.047, 5.157, 23.135], [9.968, 3.267, 20.553], [9.862, 6.723, 20.308], [4.096, 6.895, 20.515], [7.178, 3.406, 22.848], [0.465, 6.906, 24.232], [3.218, 3.65, 18.838], [10.808, 8.586, 20.214], [8.821, 10.505, 18.849], [0.474, 1.55, 20.042], [9.704, 3.405, 22.654], [1.664, 5.119, 18.302], [2.465, 1.927, 17.97], [8.295, 5.156, 23.137], [4.258, 10.342, 20.427], [9.707, 10.404, 22.653], [1.608, 5.156, 24.658], [1.274, 9.522, 14.828], [9.906, 10.344, 20.574], [1.608, 1.655, 24.664], [6.864, 8.657, 24.662], [7.181, 10.405, 22.845], [5.708, 3.406, 24.235], [3.205, 0.252, 18.837], [2.973, 6.621, 18.929], [7.183, 6.907, 22.85], [5.715, 10.404, 24.235], [1.931, 10.406, 22.849], [4.458, 10.403, 22.654], [2.218, 5.681, 16.512], [9.708, 6.907, 22.651], [0.538, 4.934, 20.278], [3.05, 8.657, 23.137], [3.044, 1.656, 23.138], [5.514, 5.445, 20.141], [3.885, 9.378, 16.208], [1.934, 6.908, 22.843], [9.751, 6.005, 13.997], [0.458, 3.405, 24.237], [3.549, 1.931, 16.302], [8.3, 8.656, 23.138], [1.615, 8.654, 24.66], [3.221, 8.709, 21.035], [9.723, 1.725, 17.173], [8.382, 8.818, 20.996], [1.241, 0.707, 16.916], [8.514, 1.622, 21.015], [10.606, 6.49, 18.385], [10.067, 10.271, 13.936], [3.551, 0.332, 13.516], [6.805, 5.038, 17.34], [1.604, 8.673, 17.867], [4.795, 6.958, 16.874], [5.919, 3.254, 15.349], [9.346, 1.2, 15.199], [6.582, 10.123, 15.279], [8.739, 6.686, 16.459], [0.852, 3.283, 17.676], [1.733, 5.009, 14.096], [2.757, 8.583, 12.285]]}, "run_times": ["melt and quench of 2 cells with the learned potential PET-MAD, 64 runs (161 atoms): 4,298 to 8,013 s each on 4 vCPUs (AMD EPYC).", "r²SCAN relaxation, 128 runs (161 atoms): 317 to 2,439 s each on 16 vCPUs (AMD EPYC, Intel Xeon).", "HSE06 single point, 4 runs (161 atoms): 705 to 939 s each on 16 vCPUs (AMD EPYC, Intel Xeon)."]}